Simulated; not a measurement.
{"fragment": "SiF2CH3", "formula": "SiCH3F2", "face": "PtSi(011)", "about": "Part of a network of reactions for the thermal atomic layer deposition of PtSi on itself. The slab was cut from the crystal at rev-vdW-DF2's lattice (a = 5.657, b = 3.626, c = 5.967 Å), and is 8.2 Å thick, with its lowest 50% of atoms held and Si outermost. In rev-vdW-DF2 it had the lowest surface energy of 37 endings of 9 low-index faces that aren't polar, each in its smallest cell, at chemical potentials midway between those of the film's equilibria with its two neighbouring solids. In rev-vdW-DF2's tests of this slab with Cl, CO and an adatom, a finer k-mesh than the energies' moved an energy of adsorption by up to 0.02 eV (1.4%), and more held layers by 0.11 eV (9.7%), where the percentages are of those energies' mean size.", "method": "Plane-wave PAW DFT. rev-vdW-DF2 made the structures and vibrations, from starts that learned potentials proposed, and r²SCAN+rVV10, optB88-vdW and RPBE are single points on those structures. optB88-vdW is close kin to rev-vdW-DF2, so their agreement shows little, and RPBE has no dispersion, so it binds large fragments too weakly. A star marks what is adsorbed. Each fragment is alone in its cell on a clean face, where a film that grows is crowded and rough. Energies are electronic, with no zero-point energy unless they say so. The slab is Pt48Si48, with its lowest 48 atoms held, in a cell of 1.58 nm² by 25 Å, with a dipole correction. Its k-mesh is 2×2 shifted for structures and 2×2 shifted for energies, which are extrapolated from a Gaussian smearing of 0.2 eV. Each energy had a search for lower electronic states. rev-vdW-DF2's also tested for a magnet, and the other methods have spin only where it found one. Free molecules and solids were relaxed in rev-vdW-DF2 too, in cells and meshes of their own, and each method has one cutoff for them and the slab. Atoms count as bonded within 1.22 times the sum of their covalent radii plus 0.1 Å, and hollows of different stacking aren't told apart. Wavenumbers are with the slab held still, so by the reduced mass the stretch of a bond to one of its atoms is too low, by up to about half where that atom is much the lighter.", "search": "The learned potential PET-MAD relaxed 112 starts, which were made by docking it at random sites. It then tried 64 changes to the lowest. Another learned potential relaxed 144 more starts. DFT relaxed 5 of the proposed structures.", "known_errors": ["Against 9 binding energies of H, O and small molecules on Ru, Rh and Ir, derived from measurements, the mean absolute error was 0.33 eV (29% of the mean size) in rev-vdW-DF2, 0.49 (43%) in r²SCAN+rVV10, 0.33 (29%) in optB88-vdW and 0.29 (25%) in RPBE. In rev-vdW-DF2, all of them were too strong. RPBE's error is mostly that of NH₃ and two alkanes, which it binds too weakly or not at all. In rev-vdW-DF2, 7 differences between them of over 0.2 eV (0.61 on average) were 25% off, and 100% had the right sign. So rev-vdW-DF2 missed our pass mark (0.2 eV and 25%, with differences under 50% off and 85% right in sign). Trends between faces are barely tested. No measured case had a halogen, a precursor or a large ligand, or was on Mo or a compound.", "A random 75 early fragments were searched again, about three times as hard and from another seed. In rev-vdW-DF2 that found a state over 0.1 eV lower (3% of a mean formation energy) in 6 of them, by at most 0.8 eV. The larger ones among them had had about 50 to 65 starts on PET-MAD, where later ones have 112."], "first_starts_that_became_something_else_on_PET-MAD": {"SiFCH3* + F*": 5, "CH3* + SiF2*": 2}, "formation_energy_eV": {"reaction": "CH4(g) + SiH4(g) + 2 HF(g) → SiF2CH3* + 3.5 H2(g)", "rev-vdW-DF2": -3.3, "r²SCAN+rVV10": -3.6, "optB88-vdW": -3.45, "RPBE": -2.49, "range": "1.11 eV, 35% of their mean size (0.30 eV without RPBE)", "signs": "agree"}, "in_rev-vdW-DF2": {"bonded": "Si to 1 Si", "bonds_to_the_slab_Å": {"Si5–Si(s)": [2.35]}, "own_bonds_Å": {"C1–H2": 1.1, "C1–H3": 1.1, "C1–H4": 1.1, "C1–Si5": 1.85, "Si5–F6": 1.61, "Si5–F7": 1.61}, "bader_charge_e": 0.05, "bader_charges_e": {"C1": -0.75, "H2": 0.03, "H3": 0.04, "H4": 0.03, "Si5": 2.42, "F6": -0.86, "F7": -0.86}, "work_function_eV": {"clean": 5.07, "with_it": 5.13}, "largest_move_of_a_slab_atom_Å": 0.05, "wavenumbers_cm-1": "18 33 39 140 147 156 162 224 296 371 680 756 767 830 883 1238 1390 1395 2944 3025 3027", "poses_and_their_eV_above_it_on_the_structures_mesh": [["Si to 1 Si", 0.0], ["Si to 1 Si", 0.03]], "structure_Å": "C1 0.00 0.00 2.66; H2 -0.09 -1.01 2.23; H3 0.09 -0.08 3.75; H4 0.91 0.46 2.25; Si5 -1.48 1.02 2.23; F6 -2.79 0.36 2.90; F7 -1.33 2.48 2.88; Si(s) -1.96 1.33 -0.06"}, "run_times": ["a search for a fragment's poses with the learned potential PET-MAD (103 atoms): 589 s on 16 vCPUs (Intel Xeon).", "relaxations with a learned potential, and not DFT (103 atoms): 20 s on one shared H100.", "rev-vdW-DF2 relaxation of a slab, 6 runs (96 to 103 atoms): 43 to 546 s each on 16 vCPUs (AMD EPYC, Intel Xeon).", "rev-vdW-DF2 single point on a slab, with a search for lower electronic states, 3 runs (96 to 103 atoms): 25 to 305 s each on 16 vCPUs (AMD EPYC).", "r²SCAN+rVV10 single point on a slab, with a search for lower electronic states, 2 runs (96 to 103 atoms): 137 to 258 s each on 16 vCPUs (AMD EPYC).", "optB88-vdW single point on a slab, with a search for lower electronic states, 2 runs (96 to 103 atoms): 42 to 210 s each on 16 vCPUs (AMD EPYC, Intel Xeon).", "RPBE single point on a slab, with a search for lower electronic states, 2 runs (96 to 103 atoms): 25 to 116 s each on 16 vCPUs (AMD EPYC, Intel Xeon).", "rev-vdW-DF2 force constants of an adsorbate by finite differences in the DFT code, 2 runs (103 atoms): 463 to 687 s each on 16 vCPUs (AMD EPYC)."]}